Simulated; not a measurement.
{"formula": "Tb3GaO6", "space_group": "Cmc2_1", "property": "band gap under pressure", "method": {"name": "r²SCAN, from cells of slightly less and more volume with the shape and atoms relaxed, at 0 K", "program": "our DFT code", "known_error": "In our tests of r²SCAN on nine mostly stiff crystals without moments, the gap's dE/d ln V was on average 1.0 eV from the measured one and its dE/dP 7 meV per GPa, though a soft crystal's error per GPa can be many times that; none of those tests used our PAW files with 4f in the core."}, "notes": ["With 4f held in the core, the band edges are those of the other electrons, and the real crystal may have a 4f level between them.", "The remaining notes are on the crystal's structure and ground state.", "Tb is calculated as trivalent, with its 4f electrons held in the core, so their moment and levels are left out. Its PAW file is pslibrary's, regenerated with an added f projector that was set by agreement with VASP.", "Tb's filled 4f level can really lie above the anions' bands, and narrow the gap greatly.", "The gap in r²SCAN is usually too narrow, unless a real 4f level lies inside it."], "values": {"gap_slope_with_pressure_meV_per_GPa": 22.1, "gap_slope_with_log_volume_eV": -3.39, "least_direct_gap_slope_with_log_volume_eV": -3.89, "hydrostatic_bulk_modulus_GPa": 153}, "structure": {"cell": {"a": 8.885, "b": 11.135, "c": 5.429}, "sites": [["Tb", "4a", 0, 0.1026, 0], ["Tb", "8b", 0.1929, 0.3946, 0.0473], ["Ga", "4a", 0, 0.3071, 0.5786], ["O", "4a", 0, 0.2841, 0.2439], ["O", "4a", 0, 0.4606, 0.7187], ["O", "8b", 0.1573, 0.237, 0.7549], ["O", "8b", 0.1601, 0.0158, 0.2747]], "relaxed_in": "r²SCAN", "starting_structure": "a measured one from the Crystallography Open Database"}, "ground_state": {"method": "r²SCAN", "program": "our DFT code", "energy_above_hull_meV_per_atom": 0, "band_gap_eV": 4.31, "magnetic_order_without_4f_moments": "none"}, "notes_on_the_results": {"notes": ["With 2% less and more volume (steps of 0.02 in ln V), and the shape and atoms relaxed, the pressure changes by +3.21 and −2.93 GPa, which is a bulk modulus of 153 GPa. Each 1% of volume changes a by 0.35%, b by 0.38% and c by 0.26%.", "The r²SCAN gap changes by +67 meV when squeezed and by −69 meV when stretched, so dE/d ln V is −3.39 eV and dE/dP is 22.1 meV per GPa.", "The least direct gap changes by +77 meV when squeezed and by −78 meV when stretched, so its dE/d ln V is −3.89 eV and its dE/dP is 25.4 meV per GPa."]}, "run_times": {"this_property": ["Our DFT code, r²SCAN relaxation in a fixed cell, 6 runs (20 atoms, 180 k-points): from 23 s (1 step) to 44 s (5 steps) on 16 vCPUs (AMD EPYC), summing to 3.2 min.", "Our DFT code, r²SCAN single point with band energies, 3 runs (20 atoms, 48 k-points): from 21 s (bands at 19 k-points) to 33 s (bands at 31 k-points) on 4 vCPUs (AMD EPYC), summing to 75 s.", "Together these used 56 vCPU-minutes."]}}